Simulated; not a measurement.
{"formula": "ZnS", "space_group": "P6_3mc", "property": "point defect", "of": {"defect": "Li on Zn's site", "site": ["Zn", "2a", 0, 0, 0]}, "method": {"name": "DD-RSH-CAM supercell at one k-point, with the atoms relaxed from where r²SCAN left them after a search in PBEsol, and corrected for its size", "program": "VASP 6.6.1, with our DFT code for the band gap and the permittivities, and pydefect 0.10.1 for the correction", "known_error": "Four deep acceptors' levels were 0.4 to 1.2 eV deeper than measured; those tests had no relaxation in the hybrid."}, "notes": ["This Li has no valence electron left to give once the defect's charge is −1, so at +1 the further holes are on the host's atoms. Only the nearest neighbours are listed, so longer bonds may be left out. An element's sites are numbered in the order in which the structure lists them.", "The remaining notes are on the crystal's structure and ground state.", "The gap in r²SCAN is typically 20 to 30% too narrow, by our tests."], "caution": "Some of these results are doubtful; see the notes after them.", "values": {"host_band_gap_eV": 4.11, "stable_charges": [1, 0, -1], "further_charges_may_be_stable": true, "transition_levels": [{"charges": "+1/0", "above_valence_band_eV": 0.59, "below_conduction_band_eV": 3.52}, {"charges": "0/-1", "above_valence_band_eV": 0.65, "below_conduction_band_eV": 3.46}], "capture_of_a_carrier": {"charge_before": 0, "captures": "electron", "zero_phonon_line_eV": 3.46, "relaxation_energy_eV": 0.22, "mean_phonon_energy_meV": 41, "huang_rhys_factor": 5.3, "classical_barrier_to_nonradiative_capture_eV": 12.16, "emission_peak_if_radiative_eV": 3.25, "emission_width_at_300_K_eV": 0.27}}, "measured": ["Measured on ZnS (phase not stated): defect level above the valence band 150 meV (for Li, acceptor)."], "structure": {"cell": {"a": 3.81, "c": 18.689}, "sites": [["Zn", "2a", 0, 0, 0], ["Zn", "2b", "1/3", "2/3", 0.1668], ["Zn", "2b", "1/3", "2/3", 0.8332], ["S", "2a", 0, 0, 0.1251], ["S", "2b", "1/3", "2/3", 0.2916], ["S", "2b", "1/3", "2/3", 0.9581]], "relaxed_in": "r²SCAN", "starting_structure": "a calculated one from the Materials Project"}, "ground_state": {"method": "r²SCAN", "program": "our DFT code", "energy_above_hull_meV_per_atom": 0, "magnetic_order": "none"}, "notes_on_the_results": {"notes": ["Charges from +1 to −1 were calculated, in a supercell of 84 atoms whose images lie 10.1 Å apart. There, at one mean-value k-point, away from Γ, VASP relaxed 38 defect structures with PBEsol, and then, with r²SCAN, the best at each charge that the defect held. A relaxation stops, often at its first step in the second functional, once it is predicted to gain under 4 meV more in the first or 8 meV in the second, and that gain is counted. One that runs out of steps may have up to 50 meV left. The size correction (after Kumagai and Oba) uses a static permittivity of 8.4 to 8.6 by axis. Each of three sites of Zn had its own search through the charges. The numbers here are for the site Zn1, on which the defect costs least in r²SCAN, to within 0.05 eV, at a charge of 0.", "VASP then relaxed the perfect cell and four of the defect's structures in DD-RSH-CAM, on the same lattice. The perfect cell's atoms moved by up to 0.01 Å, which gained 0.00 eV, and the defect's structures were given the same moves beforehand. The valence-band top is the perfect cell's highest level, moved by r²SCAN's step from its k-point to the true top, and the gap of 4.1 eV is DD-RSH-CAM's by our DFT code. DD-RSH-CAM's share of exact exchange falls from 100% at short range to 18% at long range, which is the inverse of the crystal's electronic permittivity, and is half way between at 0.4 Å.", "With r²SCAN, VASP also ran the states that are stable or nearly so in a larger supercell, of 192 atoms whose images lie 15.2 Å apart, but at a charge of 0, a carrier that was held in the first cell didn't stay localised there. So they all keep the first cell's energies, of which that state's is less sure than usual.", "As the Fermi level rises through the gap, the defect's charge goes from +1 to 0, then −1. (+1/0) lies 0.59 eV above the valence-band top and 3.52 eV below the conduction-band bottom. (0/−1) lies 0.65 eV above the valence-band top and 3.46 eV below the conduction-band bottom.", "Counting from the valence-band top, the study from r²SCAN's energies, in HSE06's gap of 3.4 eV, has (0/−1) at 0.38 eV. That puts (0/−1) 3.01 eV below HSE06's conduction-band bottom. That study's energy at a charge of 0 isn't plain r²SCAN's, whose self-interaction tends to spread a carrier. The trapped hole's energy is taken from its orbital, as calculated in the same structure without that carrier. Not all of that study's levels are settled.", "At a charge of −1, it has 4 S at 2.33 Å, where Zn had 4 S at 2.33 Å. At a charge of 0, with one unpaired electron and 64% of the atoms' spin on five S, it has 4 S at 2.29 to 2.39 Å, where Zn had 4 S at 2.33 Å. At a charge of +1, it has 4 S at 2.18 to 2.33 Å, where Zn had 4 S at 2.33 Å, and lies 0.5 Å off the site, and 2 S atoms have moved 0.9 Å off their sites, and two S have formed a bond of 2.08 Å.", "The defect's own relaxation in DD-RSH-CAM gained 0.09 eV at +1, 0.06 eV at 0 and 0.03 eV at −1. With self-interaction taken out, the study in r²SCAN traps a hole 0.38 eV from the valence-band top, at a charge of 0. Methods can differ by half an eV or more on such a carrier, even on one structure.", "At a charge of 0 the defect can capture an electron from the conduction-band bottom, which frees 3.46 eV. The atoms then move, by 1.1 amu^½ Å in mass-weighted distance, and give 0.22 eV to phonons, so the emission peaks at 3.25 eV. Of that relaxation, 0.09 eV is the correction for the cell's size, mostly for the ions' polarisation beyond it. The motion and its forces are only those within the cell. By the forces that set off that motion, the phonons' mean energy is 41 meV, and so the Huang–Rhys factor is 5.3. That makes the band 0.22 eV wide at half its height in the cold, and 0.27 eV at 300 K. The two states' parabolas cross 12.2 eV up, which is the classical barrier to capture without light. Any error in DD-RSH-CAM's gap passes into these energies. Stiff modes rule the phonons' mean energy, so the Huang–Rhys factor is a lower bound. This hybrid's light wasn't checked against measurement.", "The levels on the other sites are only for information, and are from r²SCAN's energies, counted from HSE06's valence-band top. On Zn3 it costs as much in mid-gap, and has (0/−1) at 0.37 eV. On Zn2 it costs 0.01 eV more in mid-gap, and has (0/−1) at 0.39 eV.", "No starting structure put a second hole into the first one's distortion, so a state with two may lie lower than any here, which would deepen its level or add one.", "The charge 0 is stable by only 0.03 eV, which is within this method's error, so it may not be stable at all.", "Another form of this crystal is 1 meV per atom lower, so this one may be unstable to a distortion that this supercell can't hold."]}, "run_times": {"this_property": ["Our DFT code, r²SCAN DFPT permittivity and Born charges with their ground state (12 atoms, 98 k-points, further k-points of its own for the field's response): 18 s on 16 vCPUs (AMD EPYC).", "Our DFT code, RPA@r²SCAN dielectric matrix at one q-point with its ground state (12 atoms, 4 k-points, 980 empty bands, 150 eV screening cutoff): 19 s on 16 vCPUs (AMD EPYC).", "Our DFT code, DD-RSH-CAM single point (12 atoms, 72 k-points): 59 s on 16 vCPUs (AMD EPYC).", "Our DFT code, r²SCAN single point (12 atoms, 72 k-points): 22 s on 4 vCPUs (Intel Xeon).", "Our DFT code, HSE06 single point (12 atoms, 72 k-points): 31 s on 16 vCPUs (AMD EPYC).", "Our DFT code, r²SCAN single point with band energies (12 atoms, 128 k-points, bands at 4 k-points): 31 s on 4 vCPUs (Intel Xeon).", "Our DFT code, r²SCAN DFPT Γ-point phonons, permittivity and Born charges with their ground state (12 atoms, 98 k-points, further k-points of its own for the field's response): 44 s on 16 vCPUs (AMD EPYC).", "pydefect, finite-size charge corrections, 54 runs: 2 to 6 s each on 4 vCPUs, summing to 2.1 min.", "Its runs, timed or not, include those on the perfect crystal, and the semilocal search for the defect's structures."]}}